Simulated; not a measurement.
{"formula": "PdTeO4", "space_group": "Pbcn", "property": "electric field gradients and quadrupole couplings", "method": {"name": "r²SCAN", "program": "dft", "known_error": "In our tests on 74 crystals, none a known magnet or with a U, 83 quadrupole couplings lay typically 10% from the measured ones, but small ones can be far off, and in four salts with nearly degenerate d orbitals Fe's Mössbauer splittings were mostly 1.6 to 3 times too large."}, "notes": ["The gradients are for atoms at rest. Vzz is the tensor's principal value of largest size. A coupling is the size of eQVzz/h, for the isotope's tabulated quadrupole moment Q (Stone, IAEA, INDC(NDS)-0833, 2021). A site's number counts its element's sites in the structure's order.", "Spin–orbit coupling is left out, which can move the gradients at and beside Te. In our tests it moved some heavy elements' by next to nothing, and Bi's in Bi₂Se₃ by over half.", "The gradients are those of the magnetic state, whose order, uneven filling of the orbitals or slight distortion can give a site a gradient or an asymmetry that the structure's symmetry forbids. Where it makes a site's atoms differ, the largest is given. An NQR line leaves out the hyperfine field of that order, which would split it.", "The remaining notes are on the crystal's structure and ground state.", "r²SCAN can choose the wrong magnetic order, or give one to a crystal that really has none."], "caution": "Some of these results are doubtful; see the notes after them.", "structure": {"cell": {"a": 4.779, "b": 5.655, "c": 10.674}, "sites": [["Pd", "4a", 0, 0, 0], ["Te", "4c", 0, 0.3277, 0.25], ["O", "8d", 0.179, 0.3011, 0.0933], ["O", "8d", 0.243, 0.0648, 0.3207]], "relaxed_in": "r²SCAN", "starting_structure": "a calculated one from the Alexandria database"}, "values": {"sites": {"Pd": {"Vzz_1e21_V_per_m2": null}, "Te": {"Vzz_1e21_V_per_m2": -23.6, "asymmetry": 0.09}, "O1": {"Vzz_1e21_V_per_m2": 14.2, "asymmetry": 0.98, "isotope": "17O", "quadrupole_coupling_size_MHz": 8.82, "highest_NQR_line_MHz": 2.34}, "O2": {"Vzz_1e21_V_per_m2": 12.9, "asymmetry": 0.92, "Vzz_axis": "at 15° to its shortest bond (to Te)", "isotope": "17O", "quadrupole_coupling_size_MHz": 7.96, "highest_NQR_line_MHz": 2.13}}}, "ground_state": {"method": "r²SCAN", "program": "dft", "energy_above_hull_meV_per_atom": 68, "magnetic_order": "antiferromagnetic"}, "notes_on_the_results": {"notes": ["In 10²¹ V/m², Vzz comes out as +7.91 (asymmetry 0.40) at Pd. That isn't given as a value, since it's what is left of large parts that cancel, on which our codes have disagreed.", "By Löwdin's projections, O1's p orbital along the axis of Vzz holds 1.43 electrons, and the two across it 1.79 each on average; O2's p orbital along the axis of Vzz holds 1.46 electrons, and the two across it 1.80 each on average. These counts move charge from anions to cations, so they compare only between sites with like neighbours, and to about 0.03 electron. In our tests such counts followed large changes of a gradient, but not always those of about 10%.", "Where the asymmetry is near 1, Vzz's sign and axis say little.", "The remaining notes are on the crystal's structure and ground state.", "Without a U, the gap in r²SCAN of a compound with moments on an open d shell can be several times too narrow."]}, "run_times": {"this_property": ["r²SCAN single point with electric field gradients (24 atoms, 144 k-points, spin-polarised): 31 s on 16 vCPUs (AMD EPYC).", "r²SCAN single point (24 atoms, 144 k-points, spin-polarised): 45 s on 16 vCPUs (AMD EPYC).", "Together these used 20 vCPU-minutes."]}}